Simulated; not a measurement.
{"formula": "YO(NO3)", "space_group": "Pcca", "property": "effective masses", "method": {"name": "r²SCAN+rVV10 without spin–orbit coupling or phonons, as the bare bands' conductivity masses, averaged over each edge's carriers at 300 K", "program": "The DFT code and BoltzTraP2 26.3.1"}, "notes": ["The layers lie in the ac plane.", "A carrier's mass is the harmonic mean over directions.", "The distance to the next band is the least at one k-point, among the states within 0.1 eV of the edge.", "Values are capped at 50 mₑ. A heavier mass is only rough, and the interpolation's noise can make it far too light.", "Coordinates of k are in the reciprocal axes of the conventional cell.", "The remaining notes are on the crystal's structure and ground state.", "The gap in r²SCAN+rVV10 is typically 20 to 30% too narrow, by our tests."], "caution": "Some of these results are doubtful; see the notes after them.", "structure": {"cell": {"a": 5.449, "b": 9.186, "c": 5.45}, "sites": [["Y", "4c", 0, 0.1228, 0.25], ["N", "4c", 0, 0.6435, 0.25], ["O", "4c", 0, 0.5136, 0.25], ["O", "4d", 0.25, 0, 0.0105], ["O", "8f", 0.1404, 0.2823, 0.8926]], "relaxed_in": "r²SCAN+rVV10", "starting_structure": "a calculated one from the Alexandria database"}, "values": {"electron_mass_mₑ": 13, "electron_masses_by_direction_mₑ": {"along c": 8.8, "along a": 9.8, "along b": "over 50"}, "electron_mass_within_layers_mₑ": 9.2, "electron_density_of_states_mass_mₑ": 14, "effective_density_of_conduction_states_at_300_K_per_cm3": 1.4e+21, "conduction_bottom_at": "near k = (0.21, 0, 0)", "distance_to_the_next_conduction_band_eV": 0.0, "hole_mass_mₑ": 2.6, "hole_masses_by_direction_mₑ": {"along c": 1.6, "along a": 1.8, "along b": "over 50"}, "hole_mass_within_layers_mₑ": 1.7, "hole_density_of_states_mass_mₑ": 10, "effective_density_of_valence_states_at_300_K_per_cm3": 8.4e+20, "valence_top_at": "zone-boundary point k = (0.5, 0, 0)", "distance_to_the_next_valence_band_eV": 0.0}, "ground_state": {"method": "r²SCAN+rVV10", "program": "dft", "energy_above_hull_meV_per_atom": 0, "magnetic_order": "none"}, "notes_on_the_results": {"notes": ["Electrons, whose edge lies at a point near k = (0.21, 0, 0): 8.79 mₑ along c, 9.77 along a and 56 along b, with a harmonic mean of 12.8. Within the layers the mass runs from 8.79 mₑ along c to 9.77 along a, with a harmonic mean of 9.25. Their density-of-states mass, with all bands and valleys, is 14.4 mₑ. At the edge's own wavevector, the next band lies 0.20 eV higher. Among the states within 0.1 eV of the edge, that vertical distance falls to zero.", "Holes, whose edge lies at the zone-boundary point k = (0.5, 0, 0): 1.63 mₑ along c, 1.83 along a and 100 along b, with a harmonic mean of 2.57. Within the layers the mass runs from 1.63 mₑ along c to 1.83 along a, with a harmonic mean of 1.73. Their density-of-states mass, with all bands and valleys, is 10.4 mₑ. Two bands meet at the edge.", "The remaining notes are on the crystal's structure and ground state.", "The crystal's relaxation moved far from the starting structure.", "Only estimates put some other structures of this formula higher, so one may still be lower. They rest partly on a stored DFT result in the DFT code's r²SCAN, shifted by a fit to the scale of the DFT code's r²SCAN+rVV10, and partly on a structure that a learned potential relaxed, and DFT didn't."], "on_the_method": {"known_error": "We have no test on bands as narrow as its electrons', whose masses depend strongly on the functional, and whose real carriers often hop as small polarons, while in our tests the holes' masses of nine semiconductors were 13% off HSE06's."}}, "run_times": {"this_property": ["r²SCAN+rVV10 single point with band energies, 5 runs (24 atoms, 36 k-points): from 11 s (bands at 50 k-points) to 24 s (bands at 320 k-points) on 16 vCPUs (AMD EPYC), summing to 89 s.", "r²SCAN+rVV10 single point with band energies (24 atoms, 36 k-points, bands at 2 k-points): 11 s on 4 vCPUs (AMD EPYC).", "BoltzTraP2, band interpolation and Boltzmann transport (24 atoms, 11 bands, 536 irreducible k-points): 8 s on 4 vCPUs (Intel Xeon).", "Together these used 25 vCPU-minutes."]}}